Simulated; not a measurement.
{"formula": "AgMg2InTe4", "space_group": "I-42m", "property": "point defect", "of": {"defect": "F on Te's site"}, "method": {"name": "HSE06 supercell at one k-point, with the atoms held where r²SCAN+rVV10 left them after a search in PBEsol, and corrected for its size", "program": "VASP 6.6.1, with our DFT code for the band gap and the permittivities, and pydefect 0.10.1 for the correction", "known_error": "Twenty donors' levels were 0.13 eV from measured ones on average, but the eight deeper than 0.1 eV were 0.3 off and the worst 1.2."}, "notes": ["Charges from +1 to −1 were calculated, in a supercell of 48 atoms whose images lie 12.1 Å apart. There, at one mean-value k-point, away from Γ, VASP relaxed eleven defect structures with PBEsol, and then, with r²SCAN+rVV10, the best at each charge that the defect held. A relaxation stops, often at its first step in the second functional, once it is predicted to gain under 4 meV more in the first or 8 meV in the second, and that gain is counted. One that runs out of steps may have up to 50 meV left. The size correction (after Kumagai and Oba) uses a static permittivity of 8.8 to 9.1 by axis.", "Only the nearest neighbours are listed, so longer bonds may be left out.", "The remaining notes are on the crystal's structure and ground state.", "r²SCAN+rVV10 puts Cu's and Ag's filled d levels too high, so such a compound's gap is typically 0.6 to 1.1 eV too narrow, and can close.", "With spin–orbit coupling a gap in r²SCAN+rVV10 is usually too narrow, so it needn't be nearer the real one than the gap without."], "values": {"host_band_gap_eV": 2.06, "stable_charges": [1, -1], "further_charges_may_be_stable": true, "transition_levels": [{"charges": "+1/-1", "above_valence_band_eV": 1.27, "below_conduction_band_eV": 0.79}]}, "structure": {"cell": {"a": 6.484, "c": 12.718}, "sites": [["Ag", "2a", 0, 0, 0], ["Mg", "4d", 0, 0.5, 0.25], ["In", "2b", 0, 0, 0.5], ["Te", "8i", 0.2496, 0.2496, 0.1259]], "relaxed_in": "r²SCAN+rVV10", "starting_structure": "a calculated one from the Alexandria database"}, "ground_state": {"method": "r²SCAN+rVV10", "program": "our DFT code", "energy_above_hull_meV_per_atom": 9, "magnetic_order": "none"}, "notes_on_the_results": {"notes": ["VASP then ran HSE06 on three of the defect's structures and on the perfect cell, with the atoms held. Those are the states that were stable in r²SCAN or might become so, and the hybrid hasn't tested any other charge. The valence-band top is the perfect cell's highest level, moved by r²SCAN's step from its k-point to the true top, and the gap of 2.1 eV is HSE06's by our DFT code. These values leave out spin–orbit coupling, which narrows the ground state's gap by 0.22 eV.", "As the Fermi level rises through the gap, the defect's charge goes from +1 to −1. (+1/−1) lies 1.27 eV above the valence-band top and 0.79 eV below the conduction-band bottom. It takes more than one electron at once, but there the charge 0 lies 0.01 eV higher, so near that a negative U isn't shown.", "Counting from the valence-band top, the study from r²SCAN+rVV10's energies, in the same gap, has (+1/0) at 1.10 eV; (0/−1) at 1.16 eV.", "At a charge of +1, it has 2 Mg at 1.92 Å, where Te had 2 Mg at 2.78 Å, 1 Ag at 2.79 Å and 1 In at 2.80 Å (of which 1 Ag is now 4.42 Å away and 1 In is now 4.17 Å away), and lies 1.1 Å off the site, and one Ag atom has moved 0.8 Å away from the defect's site. At a charge of −1, it has 2 Mg at 1.90 Å, where Te had 2 Mg at 2.78 Å, 1 Ag at 2.79 Å and 1 In at 2.80 Å (of which 1 Ag is now 4.35 Å away and 1 In is now 3.25 Å away), and lies 1.5 Å off the site, and one In atom has moved 0.8 Å towards the defect's site."]}, "run_times": {"this_property": ["Our DFT code, r²SCAN single point, 2 runs (8 atoms): 8 s (32 k-points) and 9 s (147 k-points) on 4 vCPUs.", "Our DFT code, r²SCAN single point with band energies, 3 runs (8 atoms): from 5 s (32 k-points, bands at 3 k-points) to 9 s (32 k-points, bands at 39 k-points) on 4 vCPUs, summing to 22 s.", "Our DFT code, HSE06 single point with band energies (8 atoms, 32 k-points, bands at 1 k-point): 38 s on 16 vCPUs (AMD EPYC).", "Our DFT code, r²SCAN DFPT Γ-point phonons, permittivity and Born charges with their ground state (8 atoms, 75 k-points, 7×7×7 k-mesh for the density and further k-points of its own for the field's response): 67 s on 16 vCPUs (AMD EPYC).", "pydefect, finite-size charge corrections, 12 runs: 2 to 3 s each on 4 vCPUs, summing to 26 s.", "Its runs, timed or not, include those on the perfect crystal, and the semilocal search for the defect's structures."]}}